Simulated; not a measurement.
{"series": "Loss of Me from GeMeZ3 as a radical, in the gas", "what_changes": "the ligand Z, which stays", "about": "These values are gathered from the members' own records, and the series may have further members that aren't given here. A pair of members is compared in the methods that have both. The methods disagree on it if two put it in opposite orders, each by more than any stated margin, and it's otherwise too close to tell if one is within that margin. Signs are counted likewise. A percentage is null where the mean size is within the margin. Agreement between methods doesn't show that they're right.", "quantities": [{"quantity": "the reaction's enthalpy at 298 K, in kJ/mol", "methods_and_checks": ["Single points, in Gaussian bases, on PBE0-D3(BJ) structures, with shared vibrational and spin–orbit terms. CCSD(T) is in a triple-zeta basis, with MP2's correction to quadruple zeta. A member may never have been made. The check that follows covers only the members that are marked as within it. On 36 measured main-group bond enthalpies (nearly all to H, halogens or alkyls, and none of them to Ga or In), ωB97M-V is off by a mean of 10 kJ/mol (3.1%), and passes the marks that were set beforehand."], "members": [{"member": "GeH3Me (Z = H)", "note": "It's within the check.", "ωB97M-V": 325.5, "PBE0-D3(BJ)": 319.9, "r²SCAN-D4": 302.6, "ωB97M(2)": 333.0, "CCSD(T)": 327.4}, {"member": "GeMe4 (Z = Me)", "note": "It's within the check.", "ωB97M-V": 337.6, "PBE0-D3(BJ)": 328.8, "r²SCAN-D4": 312.0, "ωB97M(2)": 344.4, "CCSD(T)": 340.0}, {"member": "GeMeF3 (Z = F)", "note": "It's within the check.", "ωB97M-V": 357.8, "PBE0-D3(BJ)": 351.5, "r²SCAN-D4": 333.5, "ωB97M(2)": 365.7, "CCSD(T)": 370.2}, {"member": "GeMeCl3 (Z = Cl)", "note": "It's within the check.", "ωB97M-V": 328.4, "PBE0-D3(BJ)": 319.6, "r²SCAN-D4": 300.6, "ωB97M(2)": 339.4, "CCSD(T)": 336.8}, {"member": "GeMe(NH2)3 (Z = NH2, amido)", "note": "It's within the check.", "ωB97M-V": 324.8, "PBE0-D3(BJ)": 313.5, "r²SCAN-D4": 291.6, "ωB97M(2)": 333.2, "CCSD(T)": 331.2}, {"member": "GeMe(NMe2)3 (Z = NMe2, dimethylamido)", "note": "It's within the check.", "ωB97M-V": 321.5, "PBE0-D3(BJ)": 306.1, "r²SCAN-D4": 277.4, "ωB97M(2)": 325.8, "CCSD(T)": 323.7}, {"member": "GeMe(OH)3 (Z = OH, hydroxo)", "note": "It's within the check.", "ωB97M-V": 341.4, "PBE0-D3(BJ)": 332.6, "r²SCAN-D4": 312.0, "ωB97M(2)": 349.3, "CCSD(T)": 350.5}, {"member": "GeMe(OMe)3 (Z = OMe, methoxo)", "note": "It's within the check.", "ωB97M-V": 338.6, "PBE0-D3(BJ)": 327.6, "r²SCAN-D4": 304.7, "ωB97M(2)": 345.4, "CCSD(T)": 347.4}], "agreement": {"margin": 4.0, "all methods": {"on_each_member's_sign": {"agree": 8, "disagree": 0}, "on_each_pair's_order": {"agree": 18, "disagree": 1, "too_close_to_tell": 9}}, "PBE0-D3(BJ) against ωB97M-V": {"on_each_member's_sign": {"agree": 8, "disagree": 0}, "on_each_pair's_order": {"agree": 20, "disagree": 0, "too_close_to_tell": 8}, "mean_difference": -9.5, "mean_absolute_difference_as_percent_of_the_mean_size": 2.8, "mean_absolute_difference_in_changes_between_members_as_percent_of_their_mean_size": 26.0}, "r²SCAN-D4 against ωB97M-V": {"on_each_member's_sign": {"agree": 8, "disagree": 0}, "on_each_pair's_order": {"agree": 19, "disagree": 0, "too_close_to_tell": 9}, "mean_difference": -30.1, "mean_absolute_difference_as_percent_of_the_mean_size": 9.0, "mean_absolute_difference_in_changes_between_members_as_percent_of_their_mean_size": 57.3}, "ωB97M(2) against ωB97M-V": {"on_each_member's_sign": {"agree": 8, "disagree": 0}, "on_each_pair's_order": {"agree": 20, "disagree": 0, "too_close_to_tell": 8}, "mean_difference": 7.57, "mean_absolute_difference_as_percent_of_the_mean_size": 2.3, "mean_absolute_difference_in_changes_between_members_as_percent_of_their_mean_size": 15.2}, "CCSD(T) against ωB97M-V": {"on_each_member's_sign": {"agree": 8, "disagree": 0}, "on_each_pair's_order": {"agree": 19, "disagree": 0, "too_close_to_tell": 9}, "mean_difference": 6.45, "mean_absolute_difference_as_percent_of_the_mean_size": 1.9, "mean_absolute_difference_in_changes_between_members_as_percent_of_their_mean_size": 33.5}}}, {"quantity": "the length of the bond that breaks, in Å", "methods_and_checks": ["Relaxed in PBE0-D3(BJ), in the DFT code. On 33 measured gas-phase bond lengths, PBE0-D3(BJ) is off by a mean of 0.009 Å (0.5%), and passes the marks that were set beforehand."], "members": [{"member": "GeH3Me (Z = H)", "PBE0-D3(BJ)": 1.946}, {"member": "GeMe4 (Z = Me)", "PBE0-D3(BJ)": 1.952}, {"member": "GeMeF3 (Z = F)", "PBE0-D3(BJ)": 1.904}, {"member": "GeMeCl3 (Z = Cl)", "PBE0-D3(BJ)": 1.919}, {"member": "GeMe(NH2)3 (Z = NH2, amido)", "PBE0-D3(BJ)": 1.938}, {"member": "GeMe(NMe2)3 (Z = NMe2, dimethylamido)", "PBE0-D3(BJ)": 1.941}, {"member": "GeMe(OH)3 (Z = OH, hydroxo)", "PBE0-D3(BJ)": 1.913}, {"member": "GeMe(OMe)3 (Z = OMe, methoxo)", "PBE0-D3(BJ)": 1.914}]}]}